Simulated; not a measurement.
{"formula": "NaNiO2", "space_group": "C2/m", "property": "the elastic constants, and the bulk, shear and Young's moduli", "method": {"name": "small strains, starting from the crystal as relaxed in optB88-vdW", "program": "VASP 6.6.1", "run_in": "optB88-vdW", "as_run": ["VASP strained the relaxed crystal, in optB88-vdW."], "in_general": "The cell is strained slightly along each independent direction, its atoms are relaxed, and the elastic constants are read from the stresses, in the ground state's own method and magnetic order. The moduli are Hill's means for a dense polycrystal at 0 K. They say how a perfect crystal gives at first, and nothing of when it yields or breaks. Our DFT code, VASP or ABINIT gives the forces and stresses, and our own scripts fit the constants to them. Outside our DFT code they also relax the atoms, and they correct VASP's stress for its cutoff.", "caveats": ["The ground state's runs didn't search the filling of the open d or f shell, so a state of lower energy, perhaps with a gap, may have been missed."]}, "notes": ["VASP strained the relaxed crystal, in optB88-vdW."], "structure": {"cell": {"a": 5.424, "b": 2.853, "c": 5.558, "beta": 111.2}, "sites": [["Na", "2a", 0, 0, 0], ["Ni", "2d", 0, 0.5, 0.5], ["O", "4i", 0.2128, 0, 0.6973]], "relaxed_in": "optB88-vdW", "starting_structure": "a measured one from the Crystallography Open Database"}, "values": {"bulk_modulus_in_GPa": null, "shear_modulus_in_GPa": null, "Young's_modulus_in_GPa": null}, "notes_on_the_results": {"notes": ["Stiffness: no result. A strained cell's calculation didn't finish."]}, "run_times": {"this_calculation": ["The learned potential PET-OMat, finite-difference Hessian to precondition DFT's relaxation (4 atoms): 7 s on 4 vCPUs (AMD EPYC).", "VASP, optB88-vdW relaxation in a fixed cell for the elastic constants, unfinished (4 atoms, 26×26×26 k-mesh, spin-polarised): 6.0 h on 16 vCPUs (AMD EPYC).", "Together these used 96 vCPU-hours."]}}